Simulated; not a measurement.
{"formula": "Fe3Pd3Pt2", "space_group": "Pmmm", "property": "electric field gradients and quadrupole couplings", "method": {"name": "r²SCAN", "program": "our DFT code", "known_error": "These runs use our DFT code's usual PAW data, as the ground state did."}, "notes": ["The gradients are for atoms at rest. Vzz is the tensor's principal value of largest size. A coupling is the size of eQVzz/h, for the isotope's tabulated quadrupole moment Q (Stone, IAEA, INDC(NDS)-0833, 2021). A site's number counts its element's sites in the structure's order.", "Spin–orbit coupling is left out, which can move the gradients at and beside Pt. In our tests it moved some heavy elements' by next to nothing, and Bi's in Bi₂Se₃ by over half.", "We haven't compared a gradient at Pt with measurement, so the known error doesn't cover it.", "The gradients are those of the magnetic state, whose order, uneven filling of the orbitals or slight distortion can give a site a gradient or an asymmetry that the structure's symmetry forbids. Where it makes a site's atoms differ, the largest is given. An NQR line leaves out the hyperfine field of that order, which would split it.", "The remaining notes are on the crystal's structure and ground state.", "r²SCAN puts the magnetic metals Cr, Fe and Co too low in energy beside many of their compounds, so one that has been made can seem unstable, most of all where that element is among its competing phases.", "r²SCAN can give a metal moments that are too large, or that the real one lacks, and can choose the wrong order."], "caution": "Some of these results are doubtful; see the notes after them.", "structure": {"cell": {"a": 3.846, "b": 3.889, "c": 7.572}, "sites": [["Fe", "1a", 0, 0, 0], ["Fe", "1c", 0, 0, 0.5], ["Fe", "1f", 0.5, 0.5, 0], ["Pd", "1h", 0.5, 0.5, 0.5], ["Pd", "2r", 0, 0.5, 0.2423], ["Pt", "2s", 0.5, 0, 0.2412]], "relaxed_in": "r²SCAN", "starting_structure": "a calculated one from the Alexandria database"}, "values": {"sites": {"Fe1": {"Vzz_1e21_V_per_m2": 3.76, "asymmetry": 0.76}, "Fe2": {"Vzz_1e21_V_per_m2": 2.21, "asymmetry": 0.06}, "Fe3": {"Vzz_1e21_V_per_m2": -1.38, "asymmetry": 0.26}, "Pd1": {"Vzz_1e21_V_per_m2": -5.8, "asymmetry": 0.12, "isotope": "105Pd", "quadrupole_coupling_size_MHz": 92.6, "highest_NQR_line_MHz": 27.7}, "Pd2": {"Vzz_1e21_V_per_m2": 4.01, "asymmetry": 0.7, "isotope": "105Pd", "quadrupole_coupling_size_MHz": 64.0, "highest_NQR_line_MHz": 17.8}, "Pt": {"Vzz_1e21_V_per_m2": -5.79, "asymmetry": 0.87, "Vzz_axis": "along b"}}}, "ground_state": {"method": "r²SCAN", "program": "our DFT code", "energy_above_hull_meV_per_atom": 16, "magnetic_order": "ferromagnetic"}, "notes_on_the_results": {"notes": ["By Löwdin's projections in our DFT code, Pt's d orbitals hold 9.09 electrons, and dxy + dx²−y² − (dxz + dyz)/2 − dz² is −0.01, with z along the axis of Vzz. These counts move charge from anions to cations, so they compare only between sites with like neighbours, and to about 0.03 electron. A positive imbalance makes Vzz more positive, but uneven p orbitals, which aren't counted, often outweigh it.", "The gradient at Pd1, Pd2 and Pt is what is left of large parts that cancel. In our repeats of gradients over 0.3 × 10²¹ V/m² that passed our other checks, our DFT code's and VASP's sizes differed by over a quarter at 3 of 36 sites of Pd.", "At Fe1, Fe2, Fe3, Pd1 and Pd2, a coarser mesh of k-points may change the gradient by up to a quarter, or by 0.04 × 10²¹ V/m² where it is small.", "Where the asymmetry is near 1, Vzz's sign and axis say little."]}, "run_times": {"this_property": ["Our DFT code, r²SCAN single point with electric field gradients (8 atoms, 3,564 k-points, spin-polarised): 3.3 min on 16 vCPUs (Intel Xeon).", "Our DFT code, r²SCAN single point with electric field gradients on a coarser k-mesh as a check (8 atoms, 1,584 k-points, spin-polarised): 67 s on 16 vCPUs (Intel Xeon).", "Our DFT code, r²SCAN single point (8 atoms, 800 k-points, spin-polarised): 25 s on 16 vCPUs (AMD EPYC).", "Together these used 78 vCPU-minutes."]}}